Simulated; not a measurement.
{"film": "amorphous In–Ga–Zn oxide (In:Ga:Zn = 1:4:1)", "defect": "one added F", "series": "Added F atoms in amorphous In–Ga–Zn oxide (In:Ga:Zn = 1:4:1), from site to site", "method": "Plane-wave PAW DFT in our DFT code, at the one k-point (¼, ¼, ¼) and at the film's own fixed lattice. r²SCAN found the structures, with the middle of a smooth cutoff at 330 eV in the searches and then at 540 eV. HSE06, DD-PBE0 and HISS are single points at those structures, at 510 eV. DD-PBE0 has 1/ε∞ = 0.294 of exact exchange, by the film's calculated ε∞, and HISS is a double range-separated hybrid. An even number of electrons was relaxed without spin, and then tested for a lower magnetic state in r²SCAN, but not in the hybrids. \"HSE06, relaxed\" is no single point, but has each structure converged again in HSE06. At each charge DFT relaxed starting structures about the site. Where a first round of those gave a form of the wanted sort, with an even number of electrons, a learned potential proposed more. The lowest form of that sort was taken, which needn't be the lowest in the cell. Where hops were searched, it then settled, step by step, into any lower minimum that it reaches with its charge kept, either over less than 0.2 eV or, if that minimum is no hop away, by a way no higher than its lowest hop. The film wasn't annealed about it. Only the ion F⁻ was searched, between the film's atoms or in the place of an O that it pushes out. The first starts lay within about 3.5 Å of the chosen O, and were followed wherever they relaxed to. A formation energy has the Fermi level at the same method's conduction edge, counts F from ½F₂ at rest, and has Kumagai and Oba's correction for a charge's images. The edges are from a 2×2×2 mesh through Γ. Electrons that spread over more than a quarter of the atoms are the band's, and give no value. Atoms' charges and spins, lengths and harmonic wavenumbers are r²SCAN's, the last with all but the defect's own atoms held. A free energy adds the ideal gases, those atoms' modes and an O₂'s spin states, less the chosen O's three modes for each O of the film that those atoms include or replace, and no other change in the film's vibrations or edges. To see whether the glass itself had relaxed, each of r²SCAN's forms was undone and relaxed, which can miss a gain. A form one hop away wasn't, and may include one. It's the end of a hop that was recorded, and others may end lower. In, Ga and Zn count as bonded to O, F or N within 2.65, 2.35 and 2.5 Å, and to Cl within 0.35 more. Two anions are bonded within 2.1 Å, or 2.3 with Cl. A metal's count of O leaves out an added O₂. Its bond to O is broken or made if it passes that length by 0.15 Å on both sides. Coordinates are in Å from the middle of the defect's anions, or from the O that has most of a lone hole, as are a form's distances to the chosen site and to other forms. The film's change leaves out any atom that is added or taken out, with its bonds.", "film's_making": "The film is modelled by 8 cubic, periodic and stoichiometric cells of 174 atoms, with no surface and no hydrogen of their own. A learned potential cooled each from a melt, at 10 K/ps from 1,900 to 700 K, at no pressure. r²SCAN relaxed the cells to zero pressure, though a cube keeps a shear stress of about 1 GPa, and aged them: it put a vacancy (neutral, and +2) or a proton at each O, or a hydride beside each metal atom, relaxed, undid that and relaxed again, and kept any form that was over 0.04 eV lower with no O–O or metal–metal bond. A wider search can still find lower ones. A sputtered or ALD film isn't made so, and its structure may differ.", "known_errors": "At 30 sites of ten such defects in three compositions, r²SCAN's search was repeated with up to twice the starts and other random shakes. Of their 55 forms, 51 kept their energy within 0.05 eV. The other four differed by 0.3 to 0.5 eV (20 to 35% of r²SCAN's mean gap), two each way, so a search can miss a lower form. In cells four times as large, relaxed again in r²SCAN at the lower cutoff and with no new search, 55 formation energies moved by 0.13 eV, and 39 levels by 0.12 (root mean squares; both about 9% of that gap). Those of charged added O, of two holes and of two trapped electrons moved by up to 0.5. At the same structures, 16 r²SCAN levels differed in VASP by 0.04 eV, and 47 formation energies by 0.08 (root mean squares; 3 and 6% of that gap).", "lab_check": "No energy or level of this defect in an amorphous film was compared with a measurement, so those and their trends with composition are unchecked. In crystals, the enthalpies of making ZnF₂ and GaF₃ from their metals' oxides and F₂, with O₂ given off, were compared with measured ones, at 298 K and with r²SCAN's harmonic modes. HSE06's were 2.5% off (0.05 eV for each F; a root mean square), within our bar of 0.2 eV, r²SCAN's and DD-PBE0's 3%, and HISS's 6%. HSE06's gap of amorphous InGaZnO₄ is 21% under measured ones, and DD-PBE0's and HISS's are 8 to 9% over.", "cell": {"atoms": "In12 Ga48 Zn12 O102", "side_Å": 12.91, "film's_density_g/cm³": 5.53}, "site": "cell 1, site 95, an O that was chosen at random, apart from its cell's others", "cell's_gap_eV": {"r²SCAN": 2.08, "HSE06": 3.2, "DD-PBE0": 4.34, "HISS": 4.18, "HSE06, relaxed": 3.25}, "calculated_static_permittivity_in_the_correction": 11.9, "charges": [{"charge": "−1", "starting_structures": "54", "it_is": "a fluoride ion", "its_anions": [{"atom": "F", "its_metals_(and_how_many_O_each_has)": "Ga at 1.83 Å (4 O), Zn at 2.46 Å (4 O)", "Bader_charge_e": -0.8}], "from_the_chosen_site_Å": 7.54, "film's_change": {"furthest_move": "Zn by 1.59 Å", "move_over_0.5_Å": "1 Zn", "bonds_broken": "2 Ga–O and 2 Zn–O", "bonds_made": "2 Zn–O"}, "atoms_within_3.5_Å_xyz": "F 0.00 0.00 0.00; Ga 1.06 1.40 -0.54; Zn -1.54 -0.80 1.74; Ga 1.18 -2.18 0.41; O 2.42 -0.79 0.09; O -2.60 -0.05 0.22; O -0.43 -2.26 1.35; O -0.42 2.61 -0.68; O 0.75 0.97 -2.47; In -1.92 1.98 0.53; O -1.14 1.08 2.34; O 1.58 2.20 1.12; O 0.63 -2.70 -1.35; Ga -2.76 -0.85 -1.43; In 0.81 1.43 2.96; O 2.77 1.66 -1.31", "its_own_atoms'_wavenumbers_cm⁻¹": [498, 256, 172], "formation_energy_eV": {"r²SCAN": -3.91, "HSE06": -3.94, "DD-PBE0": -4.5, "HISS": -4.68, "HSE06, relaxed": -3.98}, "of_which_the_images'_correction_in_r²SCAN_eV": 0.1, "to_add_for_a_free_energy_eV": {"against": "1 bar of F₂", "100 °C": 0.33, "250 °C": 0.45}}], "notes": ["At charge −1, this is the form into which it settled while its hops were searched, 0.04 eV under the first search's lowest in r²SCAN."], "note_on_the_runs": "A run of rough relaxations has up to four, with the time of all and the steps of the longest.", "run_times": ["rough r²SCAN relaxations of a search, in our DFT code, 17 runs (174 to 175 atoms): 69 to 772 s each on 4 vCPUs (AMD EPYC, AMD EPYC 9755).", "relaxations with a learned potential, and not DFT (175 atoms): 7 s on one shared H100.", "r²SCAN relaxation and single point, in our DFT code, 3 runs (174 to 175 atoms): 229 to 571 s each on 8 vCPUs (AMD EPYC, AMD EPYC 9755, Intel Xeon).", "single points in HSE06, DD-PBE0, HISS, with the search for lower states, in our DFT code, 2 runs (175 atoms): 40 to 43 s each on one H100.", "HSE06 relaxation and single point, in our DFT code, 2 runs (175 atoms): 23 to 29 s each on one H100.", "r²SCAN force constants by finite differences, in our DFT code, 3 runs (174 to 175 atoms): 281 to 365 s each on 8 vCPUs (AMD EPYC 9755, Intel Xeon).", "the molecule F₂ in each method, with its modes, in our DFT code (2 atoms): 341 s on 8 vCPUs (Intel Xeon).", "rough r²SCAN relaxations of a search, in our DFT code (174 atoms): 8 s on one H200.", "r²SCAN relaxation and single point, in our DFT code (174 atoms): 13 s on one H100.", "single points in HSE06, DD-PBE0, HISS, with the search for lower states, in our DFT code (174 atoms): 50 s on one H200.", "HSE06 relaxation and single point, in our DFT code (174 atoms): 20 s on one H200.", "single points in r²SCAN, HSE06, DD-PBE0, HISS, with the search for lower states, in our DFT code (174 atoms): 117 s on one H200.", "single points in HSE06, with the search for lower states, in our DFT code (174 atoms): 35 s on one H200."]}